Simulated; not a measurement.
{"series": "Ions by the loss of Et from GeH₄₋ₙEtₙ, in the gas", "what_changes": "the number of H ligands that Et replaces, n", "about": "These values are gathered from the members' own records, and the series may have further members that aren't given here. A pair of members is compared in the methods that have both. The methods disagree on it if two put it in opposite orders, each by more than any stated margin, and it's otherwise too close to tell if one is within that margin. Signs are counted likewise. A percentage is null where the mean size is within the margin. Agreement between methods doesn't show that they're right.", "quantities": [{"quantity": "the threshold at 0 K of dissociative attachment, with the electron on what is lost, in eV", "methods_and_checks": ["A threshold is the least energy that an electron has to bring for the parts at rest, with no barrier or resonance calculated, and a negative one means that the step gives out energy. Single points in PySCF, in a triple-zeta basis with diffuse functions (quadruple zeta for CCSD(T)), on ωB97X-D3(BJ) structures, with a shared spin–orbit shift and, unless the value is vertical, zero-point energy. A member may never have been made. Each ion has the lowest form that any start reached. Other isomers weren't searched for, and may lie lower. Thresholds of attachment aren't checked against measurements."], "members": [{"member": "e⁻ + GeH3Et → GeH3 + C2H5⁻", "ωB97M-V": 3.38, "PBE0-D3(BJ)": 3.44, "r²SCAN-D4": 3.32, "B2GP-PLYP-D3(BJ)": 3.49, "CCSD(T)": 3.41}, {"member": "e⁻ + GeH2Et2 → GeH2Et + C2H5⁻", "ωB97M-V": 3.41, "PBE0-D3(BJ)": 3.46, "r²SCAN-D4": 3.34, "B2GP-PLYP-D3(BJ)": 3.51, "CCSD(T)": 3.47}, {"member": "e⁻ + GeHEt3 → GeHEt2 + C2H5⁻", "ωB97M-V": 3.47, "PBE0-D3(BJ)": 3.5, "r²SCAN-D4": 3.37, "B2GP-PLYP-D3(BJ)": 3.55, "CCSD(T)": 3.52}, {"member": "e⁻ + GeEt4 → GeEt3 + C2H5⁻", "ωB97M-V": 3.52, "PBE0-D3(BJ)": 3.53, "r²SCAN-D4": 3.4, "B2GP-PLYP-D3(BJ)": 3.59, "CCSD(T)": 3.57}], "agreement": {"margin": 0.05, "all methods": {"on_each_member's_sign": {"agree": 4, "disagree": 0}, "on_each_pair's_order": {"agree": 2, "disagree": 0, "too_close_to_tell": 4}}, "PBE0-D3(BJ) against ωB97M-V": {"on_each_member's_sign": {"agree": 4, "disagree": 0}, "on_each_pair's_order": {"agree": 3, "disagree": 0, "too_close_to_tell": 3}, "mean_difference": 0.0375, "mean_absolute_difference_as_percent_of_the_mean_size": 1.1, "mean_absolute_difference_in_changes_between_members_as_percent_of_their_mean_size": 35.4}, "r²SCAN-D4 against ωB97M-V": {"on_each_member's_sign": {"agree": 4, "disagree": 0}, "on_each_pair's_order": {"agree": 2, "disagree": 0, "too_close_to_tell": 4}, "mean_difference": -0.0875, "mean_absolute_difference_as_percent_of_the_mean_size": 2.5, "mean_absolute_difference_in_changes_between_members_as_percent_of_their_mean_size": 43.7}, "B2GP-PLYP-D3(BJ) against ωB97M-V": {"on_each_member's_sign": {"agree": 4, "disagree": 0}, "on_each_pair's_order": {"agree": 3, "disagree": 0, "too_close_to_tell": 3}, "mean_difference": 0.09, "mean_absolute_difference_as_percent_of_the_mean_size": 2.6, "mean_absolute_difference_in_changes_between_members_as_percent_of_their_mean_size": 29.2}, "CCSD(T) against ωB97M-V": {"on_each_member's_sign": {"agree": 4, "disagree": 0}, "on_each_pair's_order": {"agree": 3, "disagree": 0, "too_close_to_tell": 3}, "mean_difference": 0.0475, "mean_absolute_difference_as_percent_of_the_mean_size": 1.4, "mean_absolute_difference_in_changes_between_members_as_percent_of_their_mean_size": 18.7}}}, {"quantity": "the threshold at 0 K of dissociative ionisation, in eV", "methods_and_checks": ["A threshold is the least energy that an electron has to bring for the parts at rest, with no barrier or resonance calculated, and a negative one means that the step gives out energy. Single points in PySCF, in a triple-zeta basis with diffuse functions (quadruple zeta for CCSD(T)), on ωB97X-D3(BJ) structures, with a shared spin–orbit shift and, unless the value is vertical, zero-point energy. A member may never have been made. Each ion has the lowest form that any start reached. Other isomers weren't searched for, and may lie lower. The check that follows covers only the members that are marked as within it. On 16 measured thresholds of dissociative ionisation (of halomethanes, three hydrides and three carbonyls), ωB97M-V is off by a mean of 0.25 eV (2.1%), which passes the limit of 3% that was set beforehand, as do its trends."], "members": [{"member": "e⁻ + GeH3Et → GeH3⁺ + C2H5 + 2 e⁻", "ωB97M-V": 11.03, "PBE0-D3(BJ)": 11.07, "r²SCAN-D4": 11.03, "B2GP-PLYP-D3(BJ)": 11.05, "CCSD(T)": 11.16}, {"member": "e⁻ + GeH2Et2 → GeH2Et⁺ + C2H5 + 2 e⁻", "ωB97M-V": 10.29, "PBE0-D3(BJ)": 10.26, "r²SCAN-D4": 10.21, "B2GP-PLYP-D3(BJ)": 10.29, "CCSD(T)": 10.45}, {"member": "e⁻ + GeHEt3 → GeHEt2⁺ + C2H5 + 2 e⁻", "ωB97M-V": 9.73, "PBE0-D3(BJ)": 9.64, "r²SCAN-D4": 9.57, "B2GP-PLYP-D3(BJ)": 9.73, "CCSD(T)": 9.9}, {"member": "e⁻ + GeEt4 → GeEt3⁺ + C2H5 + 2 e⁻", "ωB97M-V": 9.29, "PBE0-D3(BJ)": 9.17, "r²SCAN-D4": 9.08, "B2GP-PLYP-D3(BJ)": 9.28, "CCSD(T)": 9.46}], "agreement": {"margin": 0.05, "all methods": {"on_each_member's_sign": {"agree": 4, "disagree": 0}, "on_each_pair's_order": {"agree": 6, "disagree": 0}}, "PBE0-D3(BJ) against ωB97M-V": {"on_each_member's_sign": {"agree": 4, "disagree": 0}, "on_each_pair's_order": {"agree": 6, "disagree": 0}, "mean_difference": -0.05, "mean_absolute_difference_as_percent_of_the_mean_size": 0.7, "mean_absolute_difference_in_changes_between_members_as_percent_of_their_mean_size": 9.3}, "r²SCAN-D4 against ωB97M-V": {"on_each_member's_sign": {"agree": 4, "disagree": 0}, "on_each_pair's_order": {"agree": 6, "disagree": 0}, "mean_difference": -0.112, "mean_absolute_difference_as_percent_of_the_mean_size": 1.1, "mean_absolute_difference_in_changes_between_members_as_percent_of_their_mean_size": 12.3}, "B2GP-PLYP-D3(BJ) against ωB97M-V": {"on_each_member's_sign": {"agree": 4, "disagree": 0}, "on_each_pair's_order": {"agree": 6, "disagree": 0}, "mean_difference": 0.0025, "mean_absolute_difference_as_percent_of_the_mean_size": 0.1, "mean_absolute_difference_in_changes_between_members_as_percent_of_their_mean_size": 1.6}, "CCSD(T) against ωB97M-V": {"on_each_member's_sign": {"agree": 4, "disagree": 0}, "on_each_pair's_order": {"agree": 6, "disagree": 0}, "mean_difference": 0.158, "mean_absolute_difference_as_percent_of_the_mean_size": 1.6, "mean_absolute_difference_in_changes_between_members_as_percent_of_their_mean_size": 2.2}}}, {"quantity": "the threshold at 0 K of dissociative attachment, with the electron on what remains, in eV", "methods_and_checks": ["A threshold is the least energy that an electron has to bring for the parts at rest, with no barrier or resonance calculated, and a negative one means that the step gives out energy. Single points in PySCF, in a triple-zeta basis with diffuse functions (quadruple zeta for CCSD(T)), on ωB97X-D3(BJ) structures, with a shared spin–orbit shift and, unless the value is vertical, zero-point energy. A member may never have been made. Each ion has the lowest form that any start reached. Other isomers weren't searched for, and may lie lower. Thresholds of attachment aren't checked against measurements."], "members": [{"member": "e⁻ + GeH3Et → GeH3⁻ + C2H5", "ωB97M-V": 1.51, "PBE0-D3(BJ)": 1.48, "r²SCAN-D4": 1.3, "B2GP-PLYP-D3(BJ)": 1.62, "CCSD(T)": 1.58}, {"member": "e⁻ + GeH2Et2 → GeH2Et⁻ + C2H5", "ωB97M-V": 1.69, "PBE0-D3(BJ)": 1.68, "r²SCAN-D4": 1.49, "B2GP-PLYP-D3(BJ)": 1.78, "CCSD(T)": 1.77}, {"member": "e⁻ + GeHEt3 → GeHEt2⁻ + C2H5", "ωB97M-V": 1.87, "PBE0-D3(BJ)": 1.87, "r²SCAN-D4": 1.66, "B2GP-PLYP-D3(BJ)": 1.94, "CCSD(T)": 1.92}, {"member": "e⁻ + GeEt4 → GeEt3⁻ + C2H5", "ωB97M-V": 1.95, "PBE0-D3(BJ)": 1.95, "r²SCAN-D4": 1.72, "B2GP-PLYP-D3(BJ)": 2.0, "CCSD(T)": 1.99}], "agreement": {"margin": 0.05, "all methods": {"on_each_member's_sign": {"agree": 4, "disagree": 0}, "on_each_pair's_order": {"agree": 6, "disagree": 0}}, "PBE0-D3(BJ) against ωB97M-V": {"on_each_member's_sign": {"agree": 4, "disagree": 0}, "on_each_pair's_order": {"agree": 6, "disagree": 0}, "mean_difference": -0.01, "mean_absolute_difference_as_percent_of_the_mean_size": 0.6, "mean_absolute_difference_in_changes_between_members_as_percent_of_their_mean_size": 6.7}, "r²SCAN-D4 against ωB97M-V": {"on_each_member's_sign": {"agree": 4, "disagree": 0}, "on_each_pair's_order": {"agree": 6, "disagree": 0}, "mean_difference": -0.213, "mean_absolute_difference_as_percent_of_the_mean_size": 12.1, "mean_absolute_difference_in_changes_between_members_as_percent_of_their_mean_size": 6.0}, "B2GP-PLYP-D3(BJ) against ωB97M-V": {"on_each_member's_sign": {"agree": 4, "disagree": 0}, "on_each_pair's_order": {"agree": 6, "disagree": 0}, "mean_difference": 0.08, "mean_absolute_difference_as_percent_of_the_mean_size": 4.6, "mean_absolute_difference_in_changes_between_members_as_percent_of_their_mean_size": 13.3}, "CCSD(T) against ωB97M-V": {"on_each_member's_sign": {"agree": 4, "disagree": 0}, "on_each_pair's_order": {"agree": 6, "disagree": 0}, "mean_difference": 0.06, "mean_absolute_difference_as_percent_of_the_mean_size": 3.4, "mean_absolute_difference_in_changes_between_members_as_percent_of_their_mean_size": 9.3}}}]}